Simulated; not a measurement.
{"formula": "C8H8Br2O", "space_group": "P2_1", "property": "effective masses", "method": {"name": "r²SCAN+rVV10 without spin–orbit coupling or phonons, as the bare bands' conductivity masses, averaged over each edge's carriers at 300 K", "program": "The DFT code and BoltzTraP2 26.3.1"}, "notes": ["A carrier's mass is the harmonic mean over directions.", "The distance to the next band is the least at one k-point, among the states within 0.1 eV of the edge.", "Values are capped at 50 mₑ. A heavier mass is only rough, and the interpolation's noise can make it far too light.", "Coordinates of k are in the reciprocal axes of the conventional cell.", "The remaining notes are on the crystal's structure and ground state.", "In a crystal of molecules, the gap in r²SCAN+rVV10 was typically 35 to 45% narrower than by G₀W₀ in our tests."], "structure": {"cell": {"a": 7.228, "b": 4.417, "c": 13.298, "beta": 93.86}, "sites": [["C", "2a", 0.0293, 0, 0.2178], ["C", "2a", 0.0526, 0.3126, 0.3753], ["C", "2a", 0.0537, 0.6038, 0.6959], ["C", "2a", 0.0669, 0.3021, 0.8494], ["C", "2a", 0.2207, 0.1015, 0.196], ["C", "2a", 0.2315, 0.5, 0.6797], ["C", "2a", 0.2423, 0.1995, 0.8283], ["C", "2a", 0.3256, 0.2953, 0.7434], ["H", "2a", 0.0341, 0.9055, 0.5685], ["H", "2a", 0.0471, 0.0511, 0.9688], ["H", "2a", 0.1121, 0.501, 0.3353], ["H", "2a", 0.1684, 0.193, 0.415], ["H", "2a", 0.2176, 0.3224, 0.1584], ["H", "2a", 0.2851, 0.9429, 0.1463], ["H", "2a", 0.3095, 0.1252, 0.2652], ["H", "2a", 0.4622, 0.2152, 0.7282], ["O", "2a", 0.0165, 0.7204, 0.066], ["Br", "2a", 0.3643, 0.6473, 0.5703], ["Br", "2a", 0.3744, 0.9374, 0.9203]], "relaxed_in": "r²SCAN+rVV10", "starting_structure": "a measured one from the Crystallography Open Database"}, "values": {"electron_mass_mₑ": 5.3, "electron_masses_by_direction_mₑ": {"at 4° from the normal to the bc plane": 3.0, "at 4° from c": 7.4, "along b": 11}, "electron_density_of_states_mass_mₑ": 10, "effective_density_of_conduction_states_at_300_K_per_cm3": 8.1e+20, "conduction_bottom_at": "near k = (0, 0.33, 0)", "distance_to_the_next_conduction_band_eV": 0.0, "hole_mass_mₑ": 3.5, "hole_masses_by_direction_mₑ": {"along b": 1.3, "at 21° from a": 24, "at 4° from [101]": "over 50"}, "hole_density_of_states_mass_mₑ": 7.8, "effective_density_of_valence_states_at_300_K_per_cm3": 5.4e+20, "valence_top_at": "zone-boundary point k = (0, 0.5, 0)", "distance_to_the_next_valence_band_eV": 0.0}, "ground_state": {"method": "r²SCAN+rVV10", "program": "dft", "energy_above_hull_meV_per_atom": 166, "magnetic_order": "none"}, "notes_on_the_results": {"notes": ["Holes, whose edge lies at the zone-boundary point k = (0, 0.5, 0): 1.27 mₑ along b, 23.5 at 21° from a and 58 at 4° from [101], with a harmonic mean of 3.54. Their density-of-states mass, with all bands and valleys, is 7.78 mₑ. Two bands meet at the edge, to within 5 meV.", "The remaining notes are on the crystal's structure and ground state.", "Its volume ends 7% smaller than in the measured structure from which it began. The calculation leaves out thermal and zero-point expansion."], "on_the_method": {"known_error": "We have no test on crystals of molecules or on bands as narrow as its electrons' and holes', whose masses depend strongly on the functional, and whose real carriers often hop as small polarons."}}, "run_times": {"this_property": ["r²SCAN+rVV10 single point with band energies, 6 runs (38 atoms, 24 k-points): from 11 s (bands at 1 k-point) to 61 s (bands at 320 k-points) on 16 vCPUs (Intel Xeon), summing to 3.9 min.", "BoltzTraP2, band interpolation and Boltzmann transport (38 atoms, 9 bands, 546 irreducible k-points): 5 s on 4 vCPUs (AMD EPYC).", "Together these used 63 vCPU-minutes."]}}